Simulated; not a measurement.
{"formula": "La3YIn2", "space_group": "Pmc2_1", "property": "orbital make-up of the electronic states", "method": {"name": "r²SCAN, with Löwdin's projections of the states", "program": "our DFT code", "known_error": "In our tests on 61 crystals, our DFT code and VASP agreed within 0.05 eV on a centre and 1 point on a share nine times in ten, but another choice of orbitals often changes a share by 10 to 60% of itself, and typically moves a centre by 0.1 eV, or by 0.3 for an early metal's d and 0.7 for a metal's p."}, "notes": ["Our DFT code projects the states on free atoms' orbitals, made orthogonal by Löwdin's method, and our own script averages over energy, so counts and shares are approximate.", "A shell's centre is the mean energy of the middle 80% of its filled states, over all its element's atoms, and its marks are the means around their 10% and 90% points. Its count includes its share of the bonds, so a formally empty shell has one too.", "Energies are from the Fermi level, and states are counted down to −12 eV, or −17 for La 5d, Y 4d, In 5s and In 5p. A shell may have gaps between its marks, so its centre is a mean and needn't be a level. Weight in a distant band can pull a mark far out, and the centre too.", "Densities of states are of both spins, and are converged to about 5%, except beside narrow peaks and in dips. Those at the Fermi level are averaged over about 0.1 eV, so beside a steep edge they take in its tail.", "The rest of the states lies in shells that aren't named, such as most elements' outer s, or in no orbital, as between the atoms. Most metals' empty p shells aren't projected on, so their neighbours' counts and shares take in part of that weight.", "The d shells of La and Y are wide enough to take in part of the neighbours' states, so their weight in the filled states and at the Fermi level can be too high.", "The f shell of La is empty in the free atom, so its count is mixed in from other states, and its weight in the filled states and at the Fermi level depends much on the projection.", "These states are calculated without spin–orbit coupling, which would split In 5p."], "values": {"filled_shells": {"La 5d": {"electrons_per_atom": 2.2, "centre_eV": -1.3, "lower_mark_eV": -4.3, "upper_mark_eV": -0.2}, "La 4f": {"electrons_per_atom": 0.1, "centre_eV": -0.75, "lower_mark_eV": -2.5, "upper_mark_eV": -0.1}, "Y 4d": {"electrons_per_atom": 1.8, "centre_eV": -1.17, "lower_mark_eV": -4.0, "upper_mark_eV": -0.1}, "In 5s": {"electrons_per_atom": 1.2, "centre_eV": -5.34, "lower_mark_eV": -5.9, "upper_mark_eV": -4.3}, "In 5p": {"electrons_per_atom": 2.2, "centre_eV": -1.35, "lower_mark_eV": -2.4, "upper_mark_eV": -0.4}}, "states_at_the_fermi_level_per_eV_per_atom": 0.91, "mean_states_per_eV_per_atom_in_ranges_from_the_fermi_level": {"−1.5 to 0 eV": 1.03, "−0.3 to 0 eV": 1.07, "0 to 0.3 eV": 0.93, "0 to 1.5 eV": 1.25}, "shares_at_the_fermi_level_percent": {"La 5d": 52, "Y 4d": 19, "In 5p": 16, "La 4f": 6, "In 5s": 1, "the rest": 7}, "states_at_the_fermi_level_per_eV_per_atom_of_its_element": {"La 5d": 0.95, "La 4f": 0.11, "Y 4d": 1.01, "In 5s": 0.024, "In 5p": 0.42}}, "structure": {"cell": {"a": 5.225, "b": 10.531, "c": 6.941}, "sites": [["La", "2a", 0, 0.0542, 0], ["La", "2a", 0, 0.3161, 0.4077], ["La", "2b", 0.5, 0.181, 0.7864], ["Y", "2b", 0.5, 0.4571, 0.1369], ["In", "2a", 0, 0.3766, 0.8844], ["In", "2b", 0.5, 0.1407, 0.2892]], "relaxed_in": "r²SCAN", "starting_structure": "a calculated one from the Alexandria database"}, "ground_state": {"method": "r²SCAN", "program": "our DFT code", "energy_above_hull_meV_per_atom": 22, "magnetic_order": "none"}, "notes_on_the_results": {"notes": ["Within 1.5 eV of the Fermi level the density of states, per eV and atom and averaged over about 0.1 eV, is highest (1.79) at the upper end of that range. Within 1.5 eV of the Fermi level it is lowest (0.69) at −0.35 eV."]}, "run_times": {"this_property": ["Our DFT code, r²SCAN single point with density of states (12 atoms, 140 k-points, 910-point k-mesh for the density of states, spin-polarised): 4.2 min on 16 vCPUs (AMD EPYC)."]}}